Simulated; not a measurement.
{"material": "amorphous Al₁O₁.₀₉N₀.₂₇ on monolayer MoSe₂", "family": "amorphous insulators on monolayer channels", "design": {"channel": "MoSe2", "host": "Al", "guest": null, "share": 0.3, "nitrogen": 0.2}, "what": "one periodic stack of amorphous Al₁O₁.₀₉N₀.₂₇ and monolayer MoSe₂, with two interfaces", "formula": "Al64Mo12H8N18O73Se24", "method": "A stack is periodic, with one perfect trigonal prismatic sheet of 12 formula units between the two faces of a film of the insulator. The film was melted and quenched alone by the learned potential PET-MAD, with every mass set to 25 u, and four hydrogens on each face, which extra anions balance (two H₂O in an oxide). Restraints kept it within 21 Å, the anions apart, and each hydrogen on an anion near its face. That potential, with D3's dispersion, laid the sheet on the film and set the stack's height. Then r²SCAN+rVV10 relaxed its atoms for up to about eight steps at Γ, and r²SCAN at one other k-point lined up the sheet and the film's middle by the potentials at their atoms. The insulator's edges are medians over 6 cells of the glass alone, which PET-MAD quenched and r²SCAN relaxed. They are from PBE0 with 1/ε∞ of exact exchange, in one snapshot of PET-MAD's zero-point and 300 K vibrations. The sheet is cut from the 2H crystal, as r²SCAN+rVV10 relaxes that. Its edges are the free sheet's in HSE06, each moved as spin–orbit coupling moves r²SCAN's. The code is our DFT code, but for the crystal, the spin–orbit shifts and the glass's ε∞, which are VASP's.", "check_against_measurements": {"summary": "This method failed its check, against 20 barriers for holes by photoemission on MoS₂ and WS₂ of one or more layers. A change of insulator was 1.31 eV off (root mean square), where 0.5 was allowed and predicting no change gives 1.28. The values were 1.0 eV off, and the worst, one each of TiO₂ and ZnO, 2.5 eV. Three changes of channel on silica were 0.95 eV off, against 0.57. Six conduction edges by internal photoemission were from 0.4 eV too low to 1.4 eV too high. These figures are from before hydrogen was tethered to the anions in the melt. The channel's gap, which the barrier for electrons subtracts, is unchecked, as are the density, the permittivity and the bonds.", "properties": {}}, "caveats": ["The barriers rest on the dipoles of the film's faces, which the potential and the assumed amount of hydrogen set, and the standard errors leave that out. The potential feels no long-range field, and nothing keeps a film unpolarised. So a stack's barriers are for the film's middle, between faces whose own can differ by 2 eV. An insulator that is grown on a sheet may meet it quite differently, and its screening of the sheet's gap isn't included.", "A stack has a gap if r²SCAN gives it over 0.3 eV at its one k-point. The others are averaged in, and the mean is unsound if they are the majority.", "By our own rule, a cell is partly crystallised if its cations' strongest Bragg peak is over half a perfect crystal's. Glassy ones have 0.15 to 0.4 of it, and some lie between.", "The hybrid's gaps of these glasses can miss those of real films by about 2 eV either way. Silica's is 9.9 eV against a measured 8.9 (Afanas'ev and Stesmans, 2000).", "The quick quench leaves defects in some films, such as molecules of water, or silicon with under four anions."], "this_stack": {"electron_barrier_ev": 0.911, "hole_barrier_ev": 3.219, "r2scan_gap_at_one_k_point_ev": 1.757}, "mean_of_all_stacks": {"electron_barrier_ev": 1.504, "hole_barrier_ev": 2.623, "percent_with_a_gap": 100.0}, "partly_crystallised": false, "strongest_bragg_peak_of_the_cations": 0.134, "closest_pair_across_without_hydrogen": {"atoms": "Se–O", "angstrom": 3.06}, "hydrogens_on_no_anion": 0, "oxygens_with_two_or_more_hydrogens": 1, "quench_ps": 13.8, "structure_from_learned_potential": {"lattice_angstrom": [[11.46, 0.0, 0.0], [-5.73, 9.924, 0.0], [0.0, 0.0, 26.538]], "sites_fractional": [["Mo", 0.1513, 0.6626, 0.0618], ["Se", 0.8183, 0.3296, 0.9993], ["Se", 0.8178, 0.3295, 0.1238], ["Mo", 0.318, 0.9962, 0.0612], ["Se", 0.9853, 0.6625, 0.9989], ["Se", 0.9838, 0.6631, 0.1237], ["Mo", 0.1507, 0.1624, 0.061], ["Se", 0.8166, 0.8285, 0.9984], ["Se", 0.816, 0.8271, 0.1228], ["Mo", 0.3165, 0.4944, 0.0623], ["Se", 0.9836, 0.1622, 0.9989], ["Se", 0.9843, 0.1617, 0.1237], ["Mo", 0.4851, 0.8306, 0.063], ["Se", 0.1512, 0.4958, 0.9994], ["Se", 0.1504, 0.4956, 0.1246], ["Mo", 0.4845, 0.3296, 0.0608], ["Se", 0.1511, 0.9957, 0.9986], ["Se", 0.1506, 0.9957, 0.1231], ["Mo", 0.6505, 0.6615, 0.0611], ["Se", 0.3177, 0.33, 0.9988], ["Se", 0.3176, 0.3278, 0.1236], ["Mo", 0.8176, 0.9949, 0.0616], ["Se", 0.4813, 0.6635, 0.0013], ["Se", 0.4849, 0.662, 0.1244], ["Mo", 0.6516, 0.1628, 0.0615], ["Se", 0.3197, 0.829, 0.0001], ["Se", 0.3172, 0.8304, 0.1245], ["Mo", 0.818, 0.4962, 0.0613], ["Se", 0.4852, 0.1624, 0.9987], ["Se", 0.4843, 0.1633, 0.1231], ["Mo", 0.9834, 0.8289, 0.061], ["Se", 0.6516, 0.4954, 0.9984], ["Se", 0.651, 0.4958, 0.1236], ["Mo", 0.9845, 0.3287, 0.0616], ["Se", 0.6504, 0.9949, 0.9997], ["Se", 0.6526, 0.9974, 0.1245], ["Al", 0.063, 0.8022, 0.8635], ["Al", 0.3351, 0.3625, 0.6844], ["Al", 0.6862, 0.8438, 0.3632], ["Al", 0.3477, 0.8142, 0.4274], ["O", 0.5047, 0.9343, 0.4431], ["Al", 0.7213, 0.2643, 0.7691], ["O", 0.9258, 0.6736, 0.6836], ["Al", 0.3051, 0.0817, 0.4548], ["N", 0.155, 0.2379, 0.3392], ["O", 0.9005, 0.3263, 0.6093], ["O", 0.0173, 0.3365, 0.8478], ["O", 0.9106, 0.9242, 0.7274], ["O", 0.9193, 0.654, 0.8605], ["O", 0.0434, 0.1368, 0.7977], ["Al", 0.7735, 0.5193, 0.4059], ["Al", 0.4582, 0.2748, 0.7875], ["O", 0.0677, 0.9103, 0.813], ["Al", 0.2986, 0.4118, 0.3333], ["Al", 0.7914, 0.3123, 0.4796], ["Al", 0.2218, 0.2504, 0.7984], ["N", 0.5491, 0.6991, 0.3347], ["Al", 0.6635, 0.0184, 0.42], ["O", 0.3635, 0.8617, 0.3035], ["Al", 0.2235, 0.5135, 0.4306], ["Al", 0.1517, 0.5656, 0.3434], ["Al", 0.5091, 0.3136, 0.3543], ["N", 0.9202, 0.5819, 0.572], ["O", 0.5321, 0.4048, 0.8286], ["O", 0.9482, 0.1995, 0.7139], ["O", 0.486, 0.4021, 0.4781], ["O", 0.2252, 0.1837, 0.4744], ["O", 0.6877, 0.2749, 0.5395], ["O", 0.5155, 0.6484, 0.8078], ["Al", 0.5626, 0.3102, 0.5101], ["Al", 0.8393, 0.6102, 0.6269], ["O", 0.0873, 0.6623, 0.3186], ["O", 0.1381, 0.3968, 0.7685], ["O", 0.1533, 0.7307, 0.6458], ["Al", 0.8293, 0.7477, 0.7065], ["N", 0.762, 0.868, 0.824], ["Al", 0.1147, 0.6682, 0.5851], ["Al", 0.7553, 0.2747, 0.3606], ["O", 0.2225, 0.8088, 0.5471], ["N", 0.7728, 0.6534, 0.2983], ["Al", 0.783, 0.8355, 0.4898], ["O", 0.3041, 0.7004, 0.3766], ["N", 0.5777, 0.2042, 0.3403], ["O", 0.5373, 0.1866, 0.7674], ["O", 0.2668, 0.2185, 0.644], ["Al", 0.2998, 0.8373, 0.6855], ["Al", 0.4696, 0.505, 0.8458], ["O", 0.7879, 0.1833, 0.892], ["O", 0.7261, 0.4329, 0.6341], ["Al", 0.8804, 0.8333, 0.2819], ["O", 0.7959, 0.6718, 0.7681], ["O", 0.0028, 0.1755, 0.4357], ["Al", 0.1978, 0.1076, 0.3511], ["Al", 0.0294, 0.2673, 0.3729], ["O", 0.9554, 0.9052, 0.4726], ["O", 0.3171, 0.0259, 0.5999], ["N", 0.7521, 0.9098, 0.4293], ["O", 0.032, 0.8314, 0.2988], ["O", 0.2196, 0.4141, 0.4887], ["Al", 0.4073, 0.7225, 0.3222], ["Al", 0.5617, 0.8096, 0.5583], ["O", 0.4877, 0.8455, 0.8753], ["Al", 0.0453, 0.6251, 0.7011], ["O", 0.9447, 0.3646, 0.5062], ["N", 0.2271, 0.8947, 0.4398], ["O", 0.2954, 0.1435, 0.8079], ["N", 0.2418, 0.6642, 0.719], ["Al", 0.9337, 0.9513, 0.7978], ["Al", 0.5223, 0.1214, 0.7044], ["O", 0.7577, 0.9098, 0.5453], ["O", 0.1612, 0.5383, 0.5701], ["N", 0.0811, 0.4376, 0.3893], ["N", 0.0411, 0.2127, 0.5597], ["O", 0.5517, 0.6298, 0.8946], ["Al", 0.5539, 0.3759, 0.6294], ["Al", 0.0234, 0.3673, 0.5607], ["Al", 0.2349, 0.9795, 0.7798], ["O", 0.6569, 0.7332, 0.7152], ["O", 0.9897, 0.448, 0.6929], ["O", 0.7389, 0.0569, 0.2464], ["O", 0.7971, 0.1805, 0.7938], ["O", 0.0359, 0.6535, 0.7688], ["N", 0.2581, 0.6628, 0.4713], ["O", 0.8342, 0.4542, 0.3584], ["O", 0.9989, 0.7007, 0.4789], ["Al", 0.9666, 0.2404, 0.7835], ["O", 0.2744, 0.5471, 0.3053], ["O", 0.4982, 0.0757, 0.241], ["O", 0.785, 0.4249, 0.7856], ["O", 0.9935, 0.0522, 0.6349], ["Al", 0.9424, 0.0038, 0.422], ["O", 0.7417, 0.1999, 0.4271], ["Al", 0.3452, 0.3372, 0.4397], ["Al", 0.1793, 0.4612, 0.8326], ["O", 0.6158, 0.4787, 0.3803], ["Al", 0.124, 0.218, 0.6215], ["N", 0.5179, 0.9395, 0.569], ["Al", 0.8567, 0.2549, 0.6724], ["O", 0.7058, 0.2209, 0.7023], ["O", 0.3341, 0.4568, 0.4016], ["O", 0.4939, 0.4822, 0.6582], ["Al", 0.8722, 0.5896, 0.8002], ["Al", 0.2953, 0.5791, 0.5234], ["O", 0.1967, 0.382, 0.6648], ["Al", 0.8891, 0.0377, 0.6875], ["O", 0.6469, 0.9803, 0.353], ["Al", 0.5886, 0.9516, 0.6327], ["N", 0.4732, 0.6374, 0.5339], ["Al", 0.5959, 0.7896, 0.8568], ["O", 0.0673, 0.9817, 0.3898], ["O", 0.4465, 0.4041, 0.3143], ["Al", 0.4552, 0.0531, 0.305], ["O", 0.3468, 0.3234, 0.747], ["N", 0.773, 0.058, 0.6422], ["Al", 0.6766, 0.7252, 0.7802], ["O", 0.5594, 0.7794, 0.6264], ["O", 0.2827, 0.0282, 0.3199], ["O", 0.8357, 0.9366, 0.3239], ["Al", 0.918, 0.6481, 0.3264], ["O", 0.4308, 0.1283, 0.5025], ["N", 0.9136, 0.9263, 0.2232], ["Al", 0.2043, 0.6979, 0.7812], ["O", 0.2897, 0.8665, 0.8041], ["Al", 0.3065, 0.0896, 0.6552], ["Al", 0.8705, 0.0475, 0.5869], ["Al", 0.1059, 0.2341, 0.4925], ["O", 0.4824, 0.9567, 0.6803], ["Al", 0.6041, 0.5742, 0.3246], ["O", 0.756, 0.6998, 0.6373], ["O", 0.3602, 0.2105, 0.3982], ["Al", 0.803, 0.3899, 0.5837], ["Al", 0.5525, 0.5395, 0.5217], ["Al", 0.8481, 0.5953, 0.5088], ["Al", 0.7834, 0.0574, 0.3074], ["O", 0.7308, 0.663, 0.5081], ["Al", 0.1528, 0.4754, 0.7081], ["O", 0.2033, 0.8313, 0.8963], ["Al", 0.0323, 0.8306, 0.4301], ["Al", 0.3886, 0.9791, 0.5537], ["O", 0.2357, 0.6327, 0.8376], ["Al", 0.5938, 0.667, 0.6564], ["Al", 0.3255, 0.8107, 0.8653], ["O", 0.4822, 0.2247, 0.665], ["O", 0.553, 0.4107, 0.5643], ["O", 0.2884, 0.3951, 0.8429], ["O", 0.8704, 0.2136, 0.3397], ["N", 0.2814, 0.9853, 0.7122], ["Al", 0.192, 0.8456, 0.3073], ["N", 0.7446, 0.443, 0.4693], ["Al", 0.1664, 0.7513, 0.4869], ["O", 0.9055, 0.6925, 0.3928], ["H", 0.0091, 0.9774, 0.2099], ["H", 0.6582, 0.0618, 0.239], ["H", 0.8683, 0.9815, 0.2168], ["H", 0.5428, 0.1684, 0.2307], ["H", 0.7462, 0.0998, 0.9104], ["H", 0.7705, 0.1596, 0.8557], ["H", 0.5679, 0.6198, 0.9296], ["H", 0.949, 0.2945, 0.8746]]}, "structure_after_r2scan": {"lattice_angstrom": [[11.46, 0.0, 0.0], [-5.73, 9.924, 0.0], [0.0, 0.0, 26.538]], "sites_fractional": [["Mo", 0.1074, 0.6474, 0.0668], ["Se", 0.7741, 0.3145, 0.0039], ["Se", 0.7734, 0.314, 0.1293], ["Mo", 0.2743, 0.9802, 0.0657], ["Se", 0.9414, 0.6472, 0.0038], ["Se", 0.9401, 0.6476, 0.1293], ["Mo", 0.1071, 0.1465, 0.066], ["Se", 0.7734, 0.814, 0.0034], ["Se", 0.7721, 0.8116, 0.1287], ["Mo", 0.2724, 0.4795, 0.0668], ["Se", 0.9401, 0.147, 0.0039], ["Se", 0.9409, 0.1469, 0.1289], ["Mo", 0.4408, 0.8142, 0.0674], ["Se", 0.1064, 0.4805, 0.0039], ["Se", 0.1064, 0.48, 0.1294], ["Mo", 0.4398, 0.3134, 0.0655], ["Se", 0.1068, 0.9793, 0.0032], ["Se", 0.1076, 0.9795, 0.1282], ["Mo", 0.606, 0.6465, 0.0658], ["Se", 0.2729, 0.3141, 0.0034], ["Se", 0.2737, 0.3126, 0.1288], ["Mo", 0.7736, 0.9798, 0.0665], ["Se", 0.4373, 0.6472, 0.0047], ["Se", 0.4404, 0.6462, 0.1294], ["Mo", 0.6074, 0.1477, 0.0664], ["Se", 0.2754, 0.8128, 0.0046], ["Se", 0.2739, 0.8148, 0.1297], ["Mo", 0.7742, 0.4808, 0.0664], ["Se", 0.4409, 0.1465, 0.003], ["Se", 0.4397, 0.1478, 0.1283], ["Mo", 0.9396, 0.8132, 0.0662], ["Se", 0.6075, 0.4799, 0.0033], ["Se", 0.6061, 0.4799, 0.1285], ["Mo", 0.9399, 0.3137, 0.0665], ["Se", 0.6069, 0.9802, 0.0041], ["Se", 0.608, 0.9814, 0.1293], ["Al", 0.0713, 0.8047, 0.8625], ["Al", 0.3448, 0.3648, 0.6842], ["Al", 0.6929, 0.8457, 0.3634], ["Al", 0.3559, 0.8185, 0.4252], ["O", 0.512, 0.9379, 0.4422], ["Al", 0.7314, 0.2669, 0.7679], ["O", 0.9345, 0.6754, 0.6826], ["Al", 0.3148, 0.0859, 0.4527], ["N", 0.1665, 0.243, 0.3371], ["O", 0.9091, 0.3281, 0.6078], ["O", 0.0271, 0.3367, 0.8478], ["O", 0.9186, 0.9265, 0.7262], ["O", 0.9272, 0.6573, 0.8593], ["O", 0.054, 0.1393, 0.7965], ["Al", 0.785, 0.5233, 0.404], ["Al", 0.4692, 0.2775, 0.7876], ["O", 0.0777, 0.9129, 0.8117], ["Al", 0.31, 0.4167, 0.331], ["Al", 0.8002, 0.3159, 0.478], ["Al", 0.2321, 0.25, 0.7989], ["N", 0.5593, 0.7034, 0.3327], ["Al", 0.6712, 0.0213, 0.4195], ["O", 0.3729, 0.8652, 0.3025], ["Al", 0.2364, 0.5208, 0.4273], ["Al", 0.1604, 0.5682, 0.3406], ["Al", 0.5199, 0.3188, 0.3524], ["N", 0.9305, 0.5848, 0.5708], ["O", 0.5418, 0.408, 0.8284], ["O", 0.9583, 0.2029, 0.713], ["O", 0.4956, 0.4069, 0.4767], ["O", 0.2351, 0.1877, 0.4725], ["O", 0.6961, 0.2788, 0.5379], ["O", 0.5255, 0.6498, 0.8081], ["Al", 0.5715, 0.3145, 0.5084], ["Al", 0.849, 0.613, 0.6257], ["O", 0.0975, 0.6672, 0.3167], ["O", 0.1454, 0.4022, 0.7678], ["O", 0.1631, 0.7355, 0.6446], ["Al", 0.8379, 0.7493, 0.7056], ["N", 0.7713, 0.8682, 0.8239], ["Al", 0.1247, 0.6716, 0.5839], ["Al", 0.765, 0.2778, 0.3588], ["O", 0.2332, 0.8121, 0.5459], ["N", 0.7844, 0.6597, 0.2961], ["Al", 0.7929, 0.8394, 0.4887], ["O", 0.3138, 0.7018, 0.3752], ["N", 0.5877, 0.2088, 0.3387], ["O", 0.5474, 0.1891, 0.7668], ["O", 0.2765, 0.2214, 0.6435], ["Al", 0.31, 0.8397, 0.6848], ["Al", 0.4783, 0.5069, 0.8465], ["O", 0.7943, 0.186, 0.8929], ["O", 0.7356, 0.4358, 0.6326], ["Al", 0.8916, 0.8406, 0.2817], ["O", 0.8064, 0.6746, 0.7672], ["O", 0.0107, 0.1766, 0.4331], ["Al", 0.2081, 0.1124, 0.3493], ["Al", 0.04, 0.2715, 0.3705], ["O", 0.9632, 0.9078, 0.4698], ["O", 0.3291, 0.0329, 0.5975], ["N", 0.7575, 0.9114, 0.4295], ["O", 0.0434, 0.838, 0.2979], ["O", 0.23, 0.4172, 0.486], ["Al", 0.417, 0.7264, 0.3202], ["Al", 0.5714, 0.8134, 0.5573], ["O", 0.4961, 0.8462, 0.8736], ["Al", 0.055, 0.6282, 0.6999], ["O", 0.9521, 0.3656, 0.5053], ["N", 0.2371, 0.8981, 0.4381], ["O", 0.3068, 0.1451, 0.8078], ["N", 0.2502, 0.6668, 0.7175], ["Al", 0.9425, 0.9532, 0.797], ["Al", 0.5307, 0.1231, 0.7039], ["O", 0.7693, 0.9141, 0.5446], ["O", 0.1702, 0.5411, 0.5684], ["N", 0.0922, 0.4415, 0.3871], ["N", 0.0519, 0.2164, 0.5582], ["O", 0.5567, 0.6315, 0.8959], ["Al", 0.5634, 0.3783, 0.6283], ["Al", 0.0326, 0.3699, 0.5593], ["Al", 0.2458, 0.9819, 0.7788], ["O", 0.6639, 0.7311, 0.7149], ["O", 0.999, 0.4511, 0.6912], ["O", 0.7419, 0.0504, 0.2465], ["O", 0.8079, 0.1843, 0.793], ["O", 0.0462, 0.6568, 0.7676], ["N", 0.2678, 0.6667, 0.4694], ["O", 0.8447, 0.4571, 0.3567], ["O", 0.0098, 0.7066, 0.4779], ["Al", 0.977, 0.2434, 0.7826], ["O", 0.2848, 0.5516, 0.3031], ["O", 0.5087, 0.0769, 0.2398], ["O", 0.795, 0.4283, 0.7835], ["O", 0.0047, 0.0561, 0.6336], ["Al", 0.9482, 0.0042, 0.4182], ["O", 0.7505, 0.203, 0.4258], ["Al", 0.3544, 0.3423, 0.4382], ["Al", 0.1876, 0.4629, 0.8322], ["O", 0.6277, 0.4842, 0.3784], ["Al", 0.1352, 0.2221, 0.6201], ["N", 0.5285, 0.9435, 0.5684], ["Al", 0.8655, 0.2564, 0.6711], ["O", 0.7148, 0.2229, 0.7013], ["O", 0.3465, 0.4625, 0.3994], ["O", 0.5033, 0.4841, 0.6575], ["Al", 0.8824, 0.5923, 0.7991], ["Al", 0.3042, 0.5823, 0.5213], ["O", 0.207, 0.3853, 0.6636], ["Al", 0.8996, 0.0414, 0.6862], ["O", 0.6563, 0.9833, 0.3528], ["Al", 0.5994, 0.9556, 0.6318], ["N", 0.4825, 0.6419, 0.5324], ["Al", 0.6055, 0.7905, 0.8569], ["O", 0.0799, 0.9869, 0.3886], ["O", 0.4584, 0.4094, 0.312], ["Al", 0.4654, 0.0575, 0.3036], ["O", 0.3555, 0.3243, 0.7467], ["N", 0.784, 0.0618, 0.6411], ["Al", 0.6857, 0.7258, 0.78], ["O", 0.5699, 0.7829, 0.6255], ["O", 0.293, 0.0326, 0.3183], ["O", 0.8485, 0.9418, 0.3274], ["Al", 0.9294, 0.655, 0.3241], ["O", 0.4406, 0.133, 0.5005], ["N", 0.9286, 0.9437, 0.2256], ["Al", 0.2142, 0.6996, 0.7801], ["O", 0.3016, 0.869, 0.8021], ["Al", 0.3165, 0.0921, 0.6535], ["Al", 0.8818, 0.052, 0.5858], ["Al", 0.1141, 0.2364, 0.49], ["O", 0.4926, 0.9589, 0.6797], ["Al", 0.6154, 0.5796, 0.3223], ["O", 0.7653, 0.7024, 0.6364], ["O", 0.3705, 0.2152, 0.3965], ["Al", 0.8122, 0.3925, 0.5821], ["Al", 0.5623, 0.5438, 0.5205], ["Al", 0.8589, 0.6003, 0.5075], ["Al", 0.7926, 0.0585, 0.3071], ["O", 0.7413, 0.6672, 0.5077], ["Al", 0.1613, 0.4777, 0.7069], ["O", 0.213, 0.8358, 0.8942], ["Al", 0.0431, 0.8352, 0.4284], ["Al", 0.4002, 0.9837, 0.5519], ["O", 0.2429, 0.6345, 0.8368], ["Al", 0.6033, 0.6696, 0.6554], ["Al", 0.335, 0.8137, 0.864], ["O", 0.4924, 0.2273, 0.664], ["O", 0.5613, 0.414, 0.5633], ["O", 0.2968, 0.3963, 0.8422], ["O", 0.8799, 0.2169, 0.3377], ["N", 0.2925, 0.9888, 0.7108], ["Al", 0.2024, 0.8504, 0.3057], ["N", 0.7555, 0.4482, 0.4679], ["Al", 0.1769, 0.7555, 0.4856], ["O", 0.9174, 0.6966, 0.3909], ["H", 0.0263, 0.016, 0.2211], ["H", 0.6618, 0.0558, 0.2384], ["H", 0.8709, 0.9854, 0.2172], ["H", 0.554, 0.1685, 0.228], ["H", 0.7569, 0.103, 0.9115], ["H", 0.7758, 0.161, 0.857], ["H", 0.5804, 0.6218, 0.9299], ["H", 0.9582, 0.2971, 0.8744]]}, "definitions": "The barrier for holes is the channel's valence edge less the insulator's, and that for electrons is the insulator's conduction edge less the channel's. By our own rule, the glass's valence edge passes over one filled level for every 20 anions, which in oxides usually puts it 0.2 to 0.7 eV under the highest, and with nitrogen can put it further. Its conduction edge passes over up to as many empty levels that are spread over fewer than ten atoms.", "run_times": ["r²SCAN and HSE06 on the channel in our DFT code, 2 runs (3 to 12 atoms): 10 to 58 s each on 16 vCPUs (AMD EPYC).", "melt, quench and vibrations of the glass with PET-MAD, 6 runs (130 atoms): 1,934 to 3,005 s each on 4 vCPUs (AMD EPYC).", "r²SCAN relaxation of the glass in our DFT code, 6 runs (130 atoms): 76 to 394 s each on 16 vCPUs (AMD EPYC, Intel Xeon).", "levels of the glass in our DFT code, once with HSE06 and twice with dielectric-dependent PBE0, 6 runs (130 atoms): 138 to 437 s each on 16 vCPUs (AMD EPYC, Intel Xeon).", "melt and quench of the film with PET-MAD, 16 runs (163 atoms): 1,079 to 4,240 s each on 4 vCPUs (AMD EPYC, Intel Xeon).", "relaxation of the sheet on the film with PET-MAD and D3, 16 runs (199 atoms): 405 to 854 s each on 4 vCPUs (AMD EPYC, Intel Xeon).", "r²SCAN+rVV10 relaxation of the stack in our DFT code, 16 runs (199 atoms): 70 to 123 s each on 16 vCPUs (AMD EPYC)."]}